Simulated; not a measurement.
{"formula": "CaLaRh4Sn2", "space_group": "P-6m2", "property": "plasma frequency and Fermi velocity", "method": {"name": "r²SCAN", "program": "The DFT code and BoltzTraP2 26.3.1", "known_error": "In our tests on 28 metals, its plasma frequencies missed the measured ones by 13% in the median and were mostly too high, most of all in the magnets Fe and FeSn, at 1.7 and 2.6 times the measured."}, "notes": ["BoltzTraP2 interpolated the bands from 108 irreducible k-points. The sums over the Fermi surface are at 300 K, without spin–orbit coupling. The plasma frequency is Drude's, unscreened. All electrons are taken to have one mean free path λ, which isn't calculated. Correlations that make electrons heavier are left out."], "values": {"plasma_frequency_eV": 3.78, "rms_fermi_velocity_1e5_m_per_s": 4.45, "resistivity_times_mean_free_path_1e-16_ohm_m2": 16.4, "lowest_plasma_frequency_eV": 2.56, "highest_plasma_frequency_eV": 4.26, "resistivity_times_mean_free_path_along_best_axis_1e-16_ohm_m2": 13.7, "resistivity_times_mean_free_path_along_worst_axis_1e-16_ohm_m2": 27.3}, "structure": {"cell": {"a": 4.49, "c": 9.407}, "sites": [["Ca", "1a", 0, 0, 0], ["La", "1d", "1/3", "2/3", 0.5], ["Rh", "2g", 0, 0, 0.3231], ["Rh", "2h", "1/3", "2/3", 0.181], ["Sn", "2i", "2/3", "1/3", 0.2405]], "relaxed_in": "r²SCAN", "starting_structure": "a calculated one from the Open Quantum Materials Database"}, "ground_state": {"method": "r²SCAN", "program": "dft", "energy_above_hull_meV_per_atom": 71, "magnetic_order": "none"}, "notes_on_the_results": {"notes": ["The plasma frequency is 4.26 eV in the ab plane and 2.56 along c, with a root mean square of 3.78. On their own k-mesh, these sums have 0.57 states per eV and atom at the Fermi level.", "The resistivity times λ is 13.7 × 10⁻¹⁶ Ω m² in the ab plane and 27.3 along c, with a harmonic mean of 16.4."]}, "run_times": {"this_property": ["r²SCAN single point with band energies, 2 runs (8 atoms, 405 k-points): 23 s (bands at 48 k-points) and 25 s (bands at 108 k-points) on 4 vCPUs (AMD EPYC).", "r²SCAN single point with band energies (8 atoms, 405 k-points, bands at 320 k-points): 22 s on 16 vCPUs (AMD EPYC).", "BoltzTraP2, band interpolation and Boltzmann transport, 2 runs (8 atoms, 5 bands): 4 s (48 irreducible k-points) and 4 s (108 irreducible k-points) on 4 vCPUs (AMD EPYC).", "Together these used 9.6 vCPU-minutes."]}}